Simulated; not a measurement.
{"step": "CHOH* → HCO* + H*", "face": "NiAl(100)", "about": "Part of a network of reactions for the thermal atomic layer deposition of NiAl on itself. The slab was cut from the crystal at rev-vdW-DF2's lattice (a = 2.881 Å), and is 8.6 Å thick, with its lowest 57% of atoms held and Al outermost. In rev-vdW-DF2 its surface energy is 26% above that of the lowest face that was tried, (110), at chemical potentials midway between those of the film's equilibria with its two neighbouring solids. In rev-vdW-DF2's tests of this slab with Cl, CO and an adatom, a finer k-mesh than the energies' moved an energy of adsorption by up to 0.02 eV (1.4%), a wider cell (where the site was the same) by 0.007 eV (0.4%), and more held layers by 0.03 eV (1.9%), where the percentages are of those energies' mean size.", "method": "Plane-wave PAW DFT in our DFT code. rev-vdW-DF2 made the structures and vibrations, from starts that learned potentials proposed, and r²SCAN+rVV10, optB88-vdW and RPBE are single points on those structures. optB88-vdW is close kin to rev-vdW-DF2, so their agreement shows little, and RPBE has no dispersion, so it binds large fragments too weakly. A star marks what is adsorbed. Each fragment is alone in its cell on a clean face, where a film that grows is crowded and rough. Energies are electronic, with no zero-point energy unless they say so. The slab is Al48Ni36, with its lowest 48 atoms held, in a cell of 1.00 nm² by 25 Å, with a dipole correction. Its k-mesh is 2×2 shifted for structures and 3×3 shifted for energies, which are extrapolated from a Gaussian smearing of 0.2 eV. Each energy had a search for lower electronic states. rev-vdW-DF2's also tested for a magnet, and the other methods have spin only where it found one. Wavenumbers are with the slab held still, so by the reduced mass the stretch of a bond to one of its atoms is too low, by up to about half where that atom is much the lighter. Reactants and products are each at their lowest found, and apart, from runs that aren't among those timed here. Atoms count as bonded within 1.22 times the sum of their covalent radii plus 0.1 Å, and hollows of different stacking aren't told apart.", "search": "The learned potential PET-MAD began 18 scans and 40 guesses with the bonds half made, and refined the lowest, which it also tried at 24 other places. Another learned potential climbed from 32 copies of the lowest tops. DFT tried 1 of the lowest paths, and a lower one may exist. Moves between sites and conformers are taken to be faster than the step. One calculator jumped between all these structures, which is the likely cause of any warning on its trajectory's energy.", "known_errors": ["Against 15 barriers of small molecules on Ru, Rh, Ir and NiAl, derived from measurements (three are those of functionals that match molecular beams, one of them RPBE), the mean absolute error was 0.41 eV (46% of the mean size) in rev-vdW-DF2, 0.50 (55%) in r²SCAN+rVV10, 0.35 (39%) in optB88-vdW and 0.16 (18%) in RPBE. On average rev-vdW-DF2 put the 7 from the gas 0.56 eV (77%) too low, the 5 splittings on the surface 0.29 eV (31%) too low and the 3 recombinations 0.28 eV (22%) too high. In rev-vdW-DF2, 29 differences between them of over 0.2 eV (0.87 on average) were 58% off, and 86% had the right sign. So rev-vdW-DF2 missed our pass mark (0.2 eV and 25%, with differences under 50% off and 85% right in sign). RPBE met it. Trends between faces are barely tested. No measured case had a halogen, a precursor or a large ligand, or was on Mo or a silicide.", "A random 162 steps were searched again on PET-MAD alone, about three times as hard and from another seed. In rev-vdW-DF2 its top was over 0.1 eV lower (about 14% of a typical barrier) in 24, and that much higher in 11. Only 10 of the lower ones were converged saddles that lead to the products, and those were at most 0.5 eV lower.", "As a test of the program alone, VASP made r²SCAN+rVV10 single points on the same structures for 1099 steps of smaller fragments without spin. Its barriers differed from our DFT code's by a mean 0.004 eV (0.6% of their mean size), and by at most 0.03."], "outcome": "The top is a saddle that was converged on DFT's forces, with a negative curvature along its mode. DFT relaxations from its two sides gave the structures before and after it. Those could stop at 0.05 eV/Å, so either may be a shelf and no true minimum.", "top_above_the_reactants_eV": {"rev-vdW-DF2": 0.45, "r²SCAN+rVV10": 0.6, "optB88-vdW": 0.44, "RPBE": 0.48, "range": "0.16 eV, 32% of their mean size (0.16 eV without RPBE)"}, "reaction_energy_eV": {"rev-vdW-DF2": -1.5, "r²SCAN+rVV10": -1.54, "optB88-vdW": -1.61, "RPBE": -1.4, "range": "0.21 eV, 14% of their mean size (0.11 eV without RPBE)", "signs": "agree"}, "rates": {"about": "By transition-state theory, at kT/h over the highest in free energy of the top and the two sides, with no tunnelling, diffusion or count of equivalent paths. Where two fragments meet, a constant is per site, and is to be multiplied by both coverages. The adsorbate's atoms vibrate harmonically on a rigid slab, with imaginary modes and those under 50 cm⁻¹ raised to that, which understates the entropy of what is loosely bound.", "°C": [200, 300, 400], "forward": {"rev-vdW-DF2_zero_point_change_to_the_top_eV": -0.17, "rev-vdW-DF2_prefactor_over_the_top_at_300_°C_per_s": "5.6e+12", "log10_rate_constant_per_s": {"rev-vdW-DF2": [9.7, 10.3, 10.7], "r²SCAN+rVV10": [8.0, 8.9, 9.5], "optB88-vdW": [9.8, 10.4, 10.8], "RPBE": [9.3, 10.0, 10.4], "range": [1.8, 1.5, 1.3], "range_without_RPBE": [1.8, 1.5, 1.3]}}, "backward": {"rev-vdW-DF2_zero_point_change_to_the_top_eV": -0.04, "rev-vdW-DF2_prefactor_over_the_top_at_300_°C_per_s": "8.2e+12", "log10_rate_constant_per_s": {"rev-vdW-DF2": [-7.4, -3.8, -1.3], "r²SCAN+rVV10": [-9.5, -5.6, -2.8], "optB88-vdW": [-8.5, -4.7, -2.1], "RPBE": [-6.8, -3.3, -0.9], "range": [2.7, 2.3, 1.9], "range_without_RPBE": [2.1, 1.8, 1.5]}}}, "in_rev-vdW-DF2": {"apart": {"CHOH*": "C to 2 Al; O to 1 Al", "HCO*": "C to 2 Al; O to 2 Al", "H*": "H to 1 Al"}, "along_the_path": {"before": {"eV_against_the_top_on_the_structures_mesh": -0.44, "parting_O3–H4_Å": 0.98, "bonded": "C to 2 Al; O to 1 Al"}, "top": {"eV_against_the_top_on_the_structures_mesh": 0.0, "parting_O3–H4_Å": 1.31, "bonded": "C to 2 Al; O to 1 Al; H to 1 Al"}, "after": {"eV_against_the_top_on_the_structures_mesh": -1.77, "parting_O3–H4_Å": 4.41, "bonded": "C to 2 Al; O to 2 Al; H to 1 Al"}}, "at_the_top": {"bonds_to_the_slab_Å": {"C1–Al(s)": [1.99, 2.11], "O3–Al(s)": [1.89], "H4–Al(s)": [1.85]}, "own_bonds_Å": {"C1–H2": 1.1, "C1–O3": 1.47}, "bader_charge_e": -2.1, "bader_charges_e": {"C1": -0.82, "H2": 0.03, "O3": -1.16, "H4": -0.15}, "work_function_eV": {"clean": 4.22, "with_it": 4.39}, "largest_move_of_a_slab_atom_Å": 0.34, "wavenumbers_cm-1": "1360i 244 265 394 422 537 726 827 956 1038 1194 2979", "structure_Å": "C1 0.00 0.00 1.51; H2 -0.19 -0.41 2.51; O3 0.55 1.35 1.66; H4 1.85 1.22 1.56; Al(s) -1.32 0.06 0.03; Al(s) 1.07 -1.24 0.18; Al(s) 0.41 2.35 0.06; Al(s) 2.93 0.89 0.09"}}, "run_times": ["a search for a fragment's poses with the learned potential PET-MAD (88 atoms): 244 s on 16 vCPUs (Intel Xeon).", "a search for a step's saddles with the learned potential PET-MAD (88 atoms): 1,493 s on 16 vCPUs (AMD EPYC).", "rev-vdW-DF2 search for a saddle and its ends in our DFT code, with the learned potential PET-MAD choosing the steps (88 atoms): 862 s on 16 vCPUs (Intel Xeon).", "rev-vdW-DF2 relaxation of a slab in our DFT code (84 atoms): 53 s on 16 vCPUs (Intel Xeon).", "rev-vdW-DF2 single point on a slab in our DFT code, with a search for lower electronic states, 3 runs (84 to 88 atoms): 25 to 516 s each on 16 vCPUs (AMD EPYC, Intel Xeon).", "r²SCAN+rVV10 single point on a slab in our DFT code, with a search for lower electronic states, 2 runs (84 to 88 atoms): 133 to 214 s each on 16 vCPUs (Intel Xeon).", "optB88-vdW single point on a slab in our DFT code, with a search for lower electronic states, 2 runs (84 to 88 atoms): 37 to 50 s each on 16 vCPUs (AMD EPYC, Intel Xeon).", "RPBE single point on a slab in our DFT code, with a search for lower electronic states, 2 runs (84 to 88 atoms): 58 to 108 s each on 16 vCPUs (Intel Xeon).", "searches for saddles and their ends with a learned potential, and not DFT (88 atoms): 14 s on one shared H100.", "rev-vdW-DF2 force constants of an adsorbate by finite differences in our DFT code (88 atoms): 371 s on 16 vCPUs (Intel Xeon)."]}